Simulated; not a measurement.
{"formula": "BiSb3Te6", "space_group": "Cm", "property": "Mössbauer parameters", "of": {"nucleus": "121Sb"}, "method": {"name": "r²SCAN+rVV10", "program": "dft", "known_error": "These runs use's own PAW data, which differ from the ground state's."}, "notes": ["The parameters are for atoms at rest. Velocities are for the γ ray of 37.13 keV. The coupling is eQVzz, for the ground level's tabulated quadrupole moment Q of −543 mb (Stone, IAEA, INDC(NDS)-0833, 2021). A site's number counts its element's sites in the structure's order.", "Spin–orbit coupling is left out, which can move the gradients at and beside Bi, Sb and Te. In our tests it moved some heavy elements' by next to nothing, and Bi's in Bi₂Se₃ by over half.", "The remaining notes are on the crystal's structure and ground state.", "The ground state's two gaps alone don't show whether spin–orbit coupling has inverted the bands.", "Without spin–orbit coupling, the gap in r²SCAN+rVV10 of a compound of Pb, Bi or Po can be far wider than the real one, as it is in PbTe and Bi₂Te₃.", "With spin–orbit coupling a gap in r²SCAN+rVV10 is usually too narrow, unless the bands are inverted, so it needn't be nearer the real one than the gap without."], "structure": {"cell": {"a": 20.88, "b": 4.313, "c": 7.473, "beta": 96.87}, "sites": [["Bi", "2a", 0, 0, 0], ["Sb", "2a", 0.1931, 0, 0.3981], ["Sb", "2a", 0.4961, 0, 0.5022], ["Sb", "2a", 0.6881, 0, 0.8981], ["Te", "2a", 0.095, 0, 0.6962], ["Te", "2a", 0.2715, 0, 0.0896], ["Te", "2a", 0.4147, 0, 0.7988], ["Te", "2a", 0.5965, 0, 0.2028], ["Te", "2a", 0.7718, 0, 0.5937], ["Te", "2a", 0.9153, 0, 0.3132]], "relaxed_in": "r²SCAN+rVV10", "starting_structure": "a calculated one from the Alexandria database"}, "values": {"sites": {"Sb1": {"isomer_shift_mm_per_s": -6.14, "quadrupole_coupling_mm_per_s": 0.05, "Vzz_1e21_V_per_m2": -0.122, "asymmetry": 0.67, "Vzz_axis": "at 52° to its shortest bond (to Te)"}, "Sb2": {"isomer_shift_mm_per_s": -5.96, "quadrupole_coupling_mm_per_s": 0.55, "Vzz_1e21_V_per_m2": -1.26, "asymmetry": 0.33, "Vzz_axis": "towards a neighbouring Te"}, "Sb3": {"isomer_shift_mm_per_s": -6.26, "quadrupole_coupling_mm_per_s": -0.45, "Vzz_1e21_V_per_m2": 1.02, "asymmetry": 0.26, "Vzz_axis": "at 55° to its shortest bond (to Te)"}}, "mean_isomer_shift_mm_per_s": -6.12}, "ground_state": {"method": "r²SCAN+rVV10", "program": "dft", "energy_above_hull_meV_per_atom": 0, "magnetic_order": "none"}, "notes_on_the_results": {"notes": ["By Löwdin's projections in the DFT code, Sb1's valence shell holds 1.93 s and 2.75 p electrons, of which the p orbital along the axis of Vzz holds 0.92 electrons, and the two across it 0.92 each on average; Sb2's valence shell holds 1.92 s and 2.76 p electrons, of which the p orbital along the axis of Vzz holds 0.92 electrons, and the two across it 0.92 each on average; Sb3's valence shell holds 1.93 s and 2.75 p electrons, of which the p orbital along the axis of Vzz holds 0.91 electrons, and the two across it 0.92 each on average. These counts move charge from anions to cations, so they compare only between sites with like neighbours, and to about 0.03 electron. In our tests an imbalance of under 0.2 electron followed the gradient poorly. In a few test crystals an s electron was worth about −19 mm/s of shift, and a p electron +1.", "The isomer shift is against InSb, from the density at the nucleus by a straight line that is fitted to the measured shifts of 16 sites. How well it ranks similar crystals hasn't been tested."]}, "run_times": {"this_property": ["r²SCAN+rVV10 single point with electric field gradients (10 atoms, 1,200 k-points): 98 s on 16 vCPUs (Intel Xeon).", "r²SCAN+rVV10 single point with electric field gradients on a coarser k-mesh as a check (10 atoms, 630 k-points): 4.0 min on 16 vCPUs (Intel Xeon).", "r²SCAN+rVV10 single point (10 atoms, 135 k-points): 17 s on 16 vCPUs (AMD EPYC).", "Together these used 95 vCPU-minutes."]}}